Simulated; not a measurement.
{"fragment": "RuO4", "formula": "RuO4", "covered_by": "CO*, 8 in the cell, or 7.9 a nm²", "face": "Ru(0001)", "about": "Part of a network of reactions for the thermal atomic layer deposition of Ru on itself. The slab was cut from the crystal at rev-vdW-DF2's lattice (a = 2.711, c = 4.276 Å), and is 6.4 Å thick, with its lowest 50% of atoms held. In rev-vdW-DF2's tests of this slab with Cl, CO and an adatom, a finer k-mesh than the energies' moved an energy of adsorption by up to 0.01 eV (0.5%), a wider cell (where the site was the same) by 0.01 eV (0.6%), and more held layers by 0.07 eV (3.3%), where the percentages are of those energies' mean size.", "method": "Plane-wave PAW DFT in our DFT code. rev-vdW-DF2 made the structures and vibrations, from starts that learned potentials proposed, and r²SCAN+rVV10, optB88-vdW and RPBE are single points on those structures. optB88-vdW is close kin to rev-vdW-DF2, so their agreement shows little. RPBE has no dispersion, so it binds large fragments too weakly, to the slab and to each other. A star marks what is adsorbed. Energies are electronic, with no zero-point energy unless they say so. PET-MAD ran with D3 dispersion. The slab is Ru64, with its lowest 32 atoms held, in a cell of 1.02 nm² by 22.5 Å, with a dipole correction. Its k-mesh is 2×2 shifted for structures and 3×3 shifted for energies, which are extrapolated from a Gaussian smearing of 0.2 eV. Each energy had a search for lower electronic states. rev-vdW-DF2's also tested for a magnet, and the other methods have spin only where it found one. In a bond or a structure the slab's atoms are marked (s) and the layer's (l), and z is from the slab's highest atom under the layer alone. Atoms count as bonded within 1.22 times the sum of their covalent radii plus 0.1 Å, and hollows of different stacking aren't told apart. Wavenumbers are with the slab held still, so by the reduced mass the stretch of a bond to one of its atoms is too low, by up to about half where that atom is much the lighter. The layer is held still too, so the stretch of a heavy atom's bond to one of its light atoms can be several times too low. The layer's copies are spectators, and whatever the equation names is added to them. Every structure has that same count, which stay whole on the slab but are arranged anew, and its energy is taken against the layer alone, as its own search arranged it, which needn't be the lowest way. What is added can squeeze the spectators into the rest of a small cell, which can cost more than on a wide face at this coverage. Only a metal atom that is added, bare or in a complex, may bond to spectators, and not if one of its ligands is their like. Any other bond to one counts as another species, and so as another step. Whether such a layer would form, or last at a process's temperature, isn't tested here.", "the_layer_alone_in_rev-vdW-DF2": {"copies_by_their_bonds": {"C to 1 Ru": 8}}, "known_errors": ["Against 9 binding energies of H, O and small molecules on Ru, Rh and Ir, derived from measurements, the mean absolute error was 0.33 eV (29% of the mean size) in rev-vdW-DF2, 0.49 (43%) in r²SCAN+rVV10, 0.33 (29%) in optB88-vdW and 0.29 (25%) in RPBE. In rev-vdW-DF2, all of them were too strong. RPBE's error is mostly that of NH₃ and two alkanes, which it binds too weakly or not at all. In rev-vdW-DF2, 7 differences between them of over 0.2 eV (0.61 on average) were 25% off, and 100% had the right sign. So rev-vdW-DF2 missed our pass mark (0.2 eV and 25%, with differences under 50% off and 85% right in sign). Trends between faces are barely tested. No measured case had a halogen, a precursor or a large ligand, or was on Mo or a compound.", "In all 26 whole reactions that were checked against tabulated enthalpies (of metal halides, carbonyls and RuO₄), all four methods put the way from the gaseous precursor to the film too far uphill, by a mean 1.6 to 1.9 eV a molecule (47% to 57% of the mean size). Their spread doesn't show this error, and how it's shared among the steps is unknown.", "That check is of clean faces. Among spectators only two values were checked, water's binding among O on Ru and CO's barrier to burning among O on Rh (with 0.44 of a layer, against the measured 0.5), and the mean absolute error was 0.18 eV (20% of the mean size) in rev-vdW-DF2, 0.33 (37%) in r²SCAN+rVV10, 0.18 (21%) in optB88-vdW and 0.27 (30%) in RPBE. These are too few for a pass.", "A lower arrangement may exist. A fragment that is no step's reactant has seldom had such a start.", "Of 161 random states and tops on covered faces, a search twice as long from another seed found one lower by over 0.1 eV for 29 (18%), by 1.12 eV at most, and only a higher one for 25. It found one for 1 of the 2 that had none.", "In 14 random cases with no spin in the narrower cells, VASP's r²SCAN+rVV10 gave the saddles' heights over their two ends within 0.008 eV of this program's on average (1.0% of their mean size), and 0.04 eV at worst."], "search": "The learned potential PET-MAD relaxed 56 starts, and then 32 changes to the lowest. The starts brought the free molecule down onto the layer or into a hole in it, or took its poses from the clean face, so a lower form may lie behind a barrier. Some were set aside, as it broke up (7 starts). Another learned potential relaxed the lowest again. DFT relaxed 5 of the proposed structures.", "reaction": "RuO4(g) → RuO4*", "its_energy_eV": {"covered": {"rev-vdW-DF2": -3.59, "r²SCAN+rVV10": -4.22, "optB88-vdW": -3.31, "RPBE": -0.34, "range": "3.88 eV, 135% of their mean size (0.91 eV without RPBE)", "signs": "agree"}, "clean": {"rev-vdW-DF2": -4.7, "r²SCAN+rVV10": -5.44, "optB88-vdW": -4.7, "RPBE": -2.85}}, "rise_from_the_clean_face_eV": {"rev-vdW-DF2": 1.11, "r²SCAN+rVV10": 1.22, "optB88-vdW": 1.38, "RPBE": 2.51, "range": "1.40 eV, 90% of their mean size (0.27 eV without RPBE)", "signs": "agree"}, "entrance": "PET-MAD pressed the molecule through the layer onto the slab and lifted it off in several ways, and DFT relaxed only the highest point of the lowest one or two, with the height of its centre held and springs that keep its bonds from stretching far, which can raise it. A point whose layer then moved by over 0.8 Å is passed over, so the easiest way in may be lower. It lay 5.1 Å from the slab, and at -0.14 eV against the free molecule in rev-vdW-DF2. So no clear barrier over the gas was seen, but the potential may hide one further in.", "in_rev-vdW-DF2": {"bonded": "Ru to 3 Ru; O to 3 Ru (×2); O to 1 Ru (×2)", "bonded_on_the_clean_face": "Ru to 3 Ru; O to 3 Ru (×2); O to 1 Ru (×2)", "bonds_to_the_slab_Å": {"Ru1–Ru(s)": [2.48, 2.63, 2.64], "O2–Ru(s)": [2.03, 2.03, 2.16], "O3–Ru(s)": [2.0, 2.07, 2.15], "O4–Ru(s)": [1.99], "O5–Ru(s)": [1.98]}, "own_bonds_Å": {"Ru1–O2": 2.35, "Ru1–O4": 1.81, "Ru1–O5": 1.8}, "bader_charge_e": -1.98, "bader_charges_e": {"Ru1": 1.17, "O2": -0.85, "O3": -0.85, "O4": -0.73, "O5": -0.71}, "work_function_eV": {"the_layer_alone": 6.34, "with_it": 6.6}, "wavenumbers_cm-1": "89 114 186 188 217 268 276 348 392 395 402 462 486 697 707", "to_the_nearest_spectators_Å": ["O4–C(l) 2.66", "O3–C(l) 2.91", "O5–C(l) 2.92"], "structure_Å": "Ru1 0.00 0.00 1.92; O2 -2.25 0.23 1.30; O3 -0.89 -2.15 1.29; O4 1.64 -0.76 1.99; O5 0.18 1.80 1.97; Ru(s) 1.69 -0.69 0.00; Ru(s) 0.26 1.78 -0.01; Ru(s) -1.18 -0.70 -0.15; Ru(s) -3.82 -0.62 0.08; Ru(s) -2.46 1.72 -0.08; Ru(s) -2.42 -3.00 0.05; Ru(s) 0.26 -2.98 -0.10; C(l) 2.88 -3.10 1.85; C(l) -2.33 -4.67 1.45; C(l) -2.33 3.21 1.47"}, "doubts": ["Some of these results are doubtful; see the notes after them."], "notes_on_the_results": {"doubts": ["In rev-vdW-DF2 3 of 5 starts of RuO4* didn't stay as they were. The lowest of those became RuO3* + O*, 0.47 eV below the given state, which may be short-lived.", "On PET-MAD 7 of 56 starts of RuO4* broke up, so it may split where it reaches the slab, as most of those starts put it in a ready hole in the layer. Its state is only the lowest that stayed whole.", "In RuO4* one Ru–O bond is 2.35 Å, against another's 1.80, so that ligand has nearly left.", "In rev-vdW-DF2 3 of 5 starts of RuO4* on the clean face didn't stay as they were. The lowest of those became RuO2* + 2 O*, 0.89 eV below the given state, which may be short-lived.", "On PET-MAD 25 of 64 starts of RuO4* on the clean face broke up, so it may split as it lands. Its state is only the lowest that stayed whole.", "In RuO4* on the clean face one Ru–O bond is 2.38 Å, against another's 1.83, so that ligand has nearly left.", "In RuO4* on the clean face one Ru–O bond is 2.37 Å, against another's 1.83, so that ligand has nearly left."]}, "run_times": ["a search for a fragment's layers with the learned potential PET-MAD (104 atoms): 2,716 s on 16 vCPUs (AMD EPYC).", "anneals by molecular dynamics, and relaxations with a learned potential, and not DFT (80 atoms): 136 s on one shared H100.", "relaxations with a learned potential, and not DFT, 2 runs (80 to 85 atoms): 2 s each on one shared H100.", "rev-vdW-DF2 relaxation of a slab in our DFT code, 9 runs (80 to 85 atoms): 74 to 359 s each on 16 vCPUs (AMD EPYC, Intel Xeon).", "rev-vdW-DF2 single point on a slab in our DFT code, with a search for lower electronic states, 6 runs (80 to 85 atoms): 24 to 486 s each on 16 vCPUs (AMD EPYC, Intel Xeon).", "a search for a fragment's poses with the learned potential PET-MAD (69 atoms): 310 s on 16 vCPUs (AMD EPYC).", "a search for a fragment's poses among spectators with the learned potential PET-MAD (85 atoms): 543 s on 16 vCPUs (Intel Xeon).", "r²SCAN+rVV10 single point on a slab in our DFT code, with a search for lower electronic states, 4 runs (80 to 85 atoms): 116 to 1,412 s each on 16 vCPUs (AMD EPYC, Intel Xeon).", "optB88-vdW single point on a slab in our DFT code, with a search for lower electronic states, 4 runs (80 to 85 atoms): 41 to 202 s each on 16 vCPUs (AMD EPYC, Intel Xeon).", "RPBE single point on a slab in our DFT code, with a search for lower electronic states, 4 runs (80 to 85 atoms): 36 to 67 s each on 16 vCPUs (AMD EPYC, Intel Xeon).", "rev-vdW-DF2 force constants of an adsorbate by finite differences in our DFT code (85 atoms): 678 s on 16 vCPUs (Intel Xeon).", "rev-vdW-DF2 relaxation with a molecule's height held in our DFT code, with the learned potential PET-MAD choosing the steps, 2 runs (85 atoms): 259 to 445 s each on 16 vCPUs (Intel Xeon)."]}